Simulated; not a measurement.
{"material": "amorphous Si₅₂Ba₃₀B₁₈ oxide", "nominal_atomic_percent": {"B": 6.9, "Ba": 11.49, "O": 61.69, "Si": 19.92}, "how_its_cells_were_made": "The learned potential PET-MAD-S 1.6 cooled 6 melts of about 100 atoms (starting temperature 4000 to 4400 K) at 110 to 120 K/ps, with its pressure corrected to DFT's, to 45% of their starting temperature, and then to 300 K in a few ps. VASP, in r²SCAN+rVV10 without spin, then relaxed each glass's atoms and volume at 0 K. Springs kept the hot anions from pairing. So fast a quench leaves more disorder than a real glass has, and the composition may really crystallise or unmix.", "caution": "Some of these results are doubtful; see the notes after them.", "cells": 6, "density": {"method": "The volume that VASP's r²SCAN+rVV10 gave after the learned potential's quench.", "known_error": "It was 4% from the measured density (root mean square) in 45 oxide glasses and dense films.", "g_per_cm3": 3.46}, "thermal_conductivity": {"method": "Calculated by the harmonic theory of Allen and Feldman, in r²SCAN+rVV10 without spin, by our plane-wave PAW DFT code. That relaxed each cell's atoms again at its volume, to 0.003 eV/Å, and found its force constants by perturbation theory, at 500 eV and Γ. They were interpolated to 4×4×4 wavevectors, with the long-ranged forces of the Born charges. A mode's diffusivity sums its couplings to the others by the heat flux, and we gave that sum's delta function a Gaussian's standard deviation of 1.3 meV, which is four spacings of the lower half of the modes. The modes have Bose–Einstein statistics, and the structure is frozen at every temperature. Anharmonicity, the long free paths of sound waves, any electrons' heat and a film's interfaces are left out.", "known_error": "It usually reads low, and it failed its check on films. For about 55 bulk oxide glasses at room temperature, it gave a median 0.8 of the measured value, and 0.65 to 1.1 for eight in ten. About a quarter of those were measured as diffusivities, which we multiplied by our own heat capacities. For 19 oxide and nitride films the median was 0.8 too, but that range was 0.5 to 1.6, and it predicted the changes between one laboratory's films no better than assuming none. In–Zn and In–Ga–Zn oxides read 0.45 to 0.75, and no oxide of Hf or Zr could be checked. Other temperatures are nearly unchecked, and the cold values can be much lower still, as Si₃N₄'s was at 100 K.", "numerical_tests": "In tests on three to fourteen oxide cells each, other k-points, a higher cutoff or HSE06 moved the value at 300 K by under 2%. Twice the atoms moved Al₂O₃'s by 2%, and SiO₂'s by −1 ± 8%. VASP's force constants, with our own sum, agreed within 3% in two cells.", "cautions": ["Some of these results are doubtful; see the notes after them."], "at_300_k_w_per_m_k": 0.502, "its_standard_error_over_the_cells": 0.006, "by_cell_at_300_k_w_per_m_k": {"1": 0.483, "2": 0.495, "3": 0.527, "4": 0.507, "5": 0.489, "6": 0.507}, "thermal_diffusivity_at_300_k_mm2_per_s": 0.288, "by_temperature_w_per_m_k": {"100 K": 0.297, "150 K": 0.376, "200 K": 0.431, "250 K": 0.471, "300 K": 0.502, "400 K": 0.545, "500 K": 0.573, "600 K": 0.592}, "notes_on_the_results": {"cautions": ["In cells 1 and 3, some interpolated modes away from Γ are imaginary, and are left out."]}}, "minimum_thermal_conductivity": {"method": "Cahill and Pohl's formula, for comparison, with the speeds of sound from Voigt's averages of VASP's r²SCAN+rVV10 elastic constants. For those a learned potential proposed how the ions follow a strain.", "known_error": "For about 75 oxides and nitrides, the value at 300 K was a median 1.0 times the measured one, and 0.7 to 1.6 for eight in ten. Such cells' Young's moduli average about a fifth under the measured ones, so the speeds are probably a tenth low.", "longitudinal_and_transverse_speeds_km_per_s": [4.17, 2.27], "at_300_k_w_per_m_k": 0.73, "at_high_temperature_w_per_m_k": 0.79}, "thermodynamics": {"method": "Our harmonic sums over the same r²SCAN+rVV10 modes of our DFT code, at constant volume.", "known_error": "They weren't checked against measurements. They leave out anharmonicity, expansion, the glass transition and the configurational entropy.", "heat_capacity_j_per_g_k": {"100 K": 0.23, "150 K": 0.321, "200 K": 0.393, "250 K": 0.453, "300 K": 0.503, "400 K": 0.579, "500 K": 0.631, "600 K": 0.667}, "vibrational_entropy_at_300_k_j_per_k_and_mole_of_atoms": 18.7, "zero_point_energy_mev_per_atom": 93.4}, "vibrations": {"method": "Our sums over the same harmonic r²SCAN+rVV10 modes and Allen–Feldman diffusivities of our DFT code, with the cells pooled. A participation ratio is 1 where all atoms share a mode's energy equally.", "known_error": "They weren't checked against measurements. In four cells of various glasses, VASP's wavenumbers agreed within about 5 cm⁻¹ (root mean square). So small a cell describes the lowest band poorly, and overstates a localised mode's participation ratio.", "columns": ["per cent of the modes", "their mean diffusivity in mm²/s", "per cent of the conductivity at 300 K", "their mean participation ratio at Γ", "per cent of the infrared intensity at Γ, by the Born charges of every cell"], "by_wavenumber_per_cm": {"0 to 100": [12.8, 0.489, 33.3, 0.19, 0.9], "100 to 200": [15.5, 0.318, 25.5, 0.34, 3.7], "200 to 300": [11.0, 0.258, 13.6, 0.34, 2.4], "300 to 400": [10.3, 0.234, 10.3, 0.36, 3.5], "400 to 500": [10.2, 0.24, 9.1, 0.39, 8.1], "500 to 600": [5.8, 0.121, 2.2, 0.26, 3.0], "600 to 700": [4.7, 0.145, 1.7, 0.25, 3.1], "700 to 800": [6.0, 0.133, 1.6, 0.19, 5.6], "800 to 900": [2.9, 0.047, 0.2, 0.1, 4.5], "900 to 1000": [4.9, 0.091, 0.5, 0.11, 16.9], "1000 to 1100": [8.6, 0.177, 1.4, 0.18, 22.1], "1100 to 1200": [3.6, 0.16, 0.4, 0.1, 10.3], "1200 to 1300": [1.0, 0.096, 0.1, 0.04, 3.5], "1300 to 1400": [1.1, 0.065, 0.0, 0.03, 5.5], "1400 to 1500": [1.4, 0.087, 0.0, 0.03, 6.0], "1900 to 2000": [0.2, 0.017, 0.0, 0.02, 0.9]}}, "dielectric_response": {"method": "Perturbation theory in r²SCAN+rVV10 by our DFT code, on a shifted 2×2×2 mesh, with the ions' part from the harmonic modes at Γ. One soft mode can dominate that part in a cell, so these are medians over every cell.", "known_error": "These weren't themselves checked against measurements. In 356 oxide cells both constants were a median 2% above those of a method in VASP, whose static constant erred by about 25% against measured oxides. That one was 1.6 to 1.8 times too high for five of nine films with much La or Zr, and only 0.4 to 0.6 of the four highest measured constants, those of Nb₂O₅, SrTa₂O₆, LaLuO₃ and a bismuth borate.", "electronic_dielectric_constant": 2.56, "static_dielectric_constant": 7.71, "mean_born_charges_e": {"B": 2.12, "Ba": 2.6, "O": -1.73, "Si": 3.12}}, "notes_on_the_results": {"caution": ["In these cells, as last relaxed in r²SCAN+rVV10 by our DFT code, boron has only two neighbours within 2 Å at 3 of 42 sites. The learned potential's fast quench often leaves such atoms, which a real glass needn't have. In r²SCAN+rVV10, cells with them typically have a harmonic mode at 1,800 to 2,100 cm⁻¹, which cells without them lack."]}, "run_times": ["r²SCAN+rVV10 relaxation, perturbation theory with a field and Allen–Feldman sums in our DFT code, 6 runs (99 to 102 atoms): 366 to 534 s each on 16 vCPUs (AMD EPYC)."]}